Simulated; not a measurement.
{"formula": "Sr2AgPbCl8", "space_group": "P-1", "property": "relaxed structure and formation energy", "method": {"name": "r²SCAN+rVV10", "program": "dft"}, "notes": ["The values with spin–orbit coupling rest on a further run, with no atom moved and the spins started along c. All the others leave it out. In our tests on four compounds of Pb, formation energies lay 0.12 eV per atom below measured enthalpies on average without the coupling, and 0.03 below with it.", "The hull is built from a list of measured and predicted phases of these elements, in the same method. Most of those were relaxed by a learned potential and then loosely by DFT, which in a few left the potential's cell as it was.", "In our tests the cohesive energies of 22 transition metals missed by 0.4 eV per atom on average, and a compound carries its elements' errors in proportion.", "Without spin–orbit coupling, which lowers free atoms of Tl, Pb, Bi and Po, the cohesive energy is too high.", "A label such as Cl1 counts that element's sites, in the structure's order.", "Our list of phases has no other structure of this formula, so none was compared.", "Its gap is called direct or indirect in the zone of the magnetic cell, which is twice as large as the crystal's primitive cell and folds its bands.", "Without a U, the gap in r²SCAN+rVV10 of a compound with moments on an open d shell can be several times too narrow.", "r²SCAN+rVV10 can choose the wrong magnetic order, or give one to a crystal that really has none."], "caution": "Some of these results are doubtful; see the notes after them.", "structure": {"cell": {"a": 4.923, "b": 6.878, "c": 9.819, "alpha": 82.44, "beta": 88.31, "gamma": 82.94}, "sites": [["Ag", "1a", 0, 0, 0], ["Sr", "2i", 0.5013, 0.4739, 0.7546], ["Pb", "1b", 0, 0, 0.5], ["Cl", "2i", 0.0344, 0.3028, 0.2634], ["Cl", "2i", 0.0436, 0.1865, 0.7719], ["Cl", "2i", 0.425, 0.7666, -0.0265], ["Cl", "2i", 0.507, 0.7481, 0.4827]], "relaxed_in": "r²SCAN+rVV10", "before_relaxation": {"source": "a calculated one from the Alexandria database", "space_group": "P-1", "cell": {"a": 5.471, "b": 6.894, "c": 9.611, "alpha": 84.56, "beta": 88.19, "gamma": 85.44}, "sites": [["Ag", "1a", 0, 0, 0], ["Sr", "2i", 0.4305, 0.5068, 0.7469], ["Pb", "1b", 0, 0, 0.5], ["Cl", "2i", 0.084, 0.3261, 0.2846], ["Cl", "2i", 0.1444, 0.1409, 0.7713], ["Cl", "2i", 0.3378, 0.7239, 0.0019], ["Cl", "2i", 0.4363, 0.751, 0.4756]]}}, "values": {"formation_energy_eV_per_atom": -1.922, "energy_above_hull_meV_per_atom": 53, "cohesive_energy_eV_per_atom": 3.64, "band_gap_eV": 0.62, "gap_is_direct": false, "least_direct_gap_eV": 0.69, "density_g_per_cm3": 3.93, "volume_Å3_per_atom": 27.25, "magnetic_order": "antiferromagnetic", "kind_of_order_is_decided_in_this_method": true, "net_moment_μB_per_formula_unit": 0.0, "formation_energy_with_spin_orbit_eV_per_atom": -1.895, "band_gap_with_spin_orbit_eV": 0.61, "dimensions_of_bonding": 3, "is_polar": false, "nearest_neighbours_Å": {"Ag–Cl": 2.45, "Pb–Cl": 2.87, "Sr–Cl": 2.88}, "neighbours": {"Ag": "4 Cl (2 at 2.45 and 2 at 2.50 Å) [AgCl₄ square, angles 86 to 94°]", "Sr": "8 Cl at 2.88 to 3.16 Å [SrCl₈ cube]", "Pb": "8 Cl at 2.87 to 3.17 Å [PbCl₈ cube]", "Cl1": "2 Sr at 2.88 and 2.89 Å and 1 Pb at 2.92 Å", "Cl2": "1 Ag at 2.45 Å, 2 Sr at 3.12 and 3.16 Å and 1 Pb at 3.13 Å", "Cl3": "1 Ag at 2.50 Å and 2 Sr at 2.96 and 3.12 Å", "Cl4": "2 Pb at 2.87 and 3.17 Å and 2 Sr at 2.95 and 3.06 Å"}, "lowest_mixture_of_other_formulas": [{"formula": "SrCl2", "space_group": "Pnma", "share_of_atoms": 0.5, "formation_energy_eV_per_atom": -2.932, "structure_is_by_analogy": true}, {"formula": "PbCl2", "space_group": "Pnma", "share_of_atoms": 0.25, "formation_energy_eV_per_atom": -1.464, "structure_is_from": "the Materials Project"}, {"formula": "Ag3Cl5", "space_group": "C2/m", "share_of_atoms": 0.222, "formation_energy_eV_per_atom": -0.621, "structure_is_by_analogy": true}, {"formula": "Cl2", "space_group": "Cmce", "share_of_atoms": 0.028, "formation_energy_eV_per_atom": -0.207, "structure_is_from": "the Materials Project"}], "energy_above_that_mixture_meV_per_atom": 53}, "notes_on_the_results": {"notes": ["DFT reaches this structure both by itself and after a learned potential has taken the relaxation's first steps. No distortion of lower symmetry was looked for, except any that an order of spins or orbitals brings, so the crystal may be unstable against one.", "The crystal's relaxation moved far from the starting structure.", "Through its 4 Cl, Ag shares edges with 2 Sr, and corners with 4 Sr and 2 Pb. Through its 8 Cl, Sr shares edges with 1 Ag, 4 Sr and 4 Pb, and corners with 2 Ag. Through its 8 Cl, Pb shares edges with 8 Sr and 2 Pb, and corners with 2 Ag.", "The formation energy is relative to fcc Ag, fcc Sr (ferromagnetic in r²SCAN+rVV10, unlike the real metal; the moments lower that metal by about 8 meV per Sr atom), fcc Pb and Cl₂ molecules.", "The SrCl₂ in the mixture lies 9 meV per atom below a measured form, which is in space group Fm-3m (COD 1541509).", "Spin–orbit coupling changes the gap by at most a third, and on average narrows the direct gaps by under a third of the least one, so the bands are taken not to be inverted by it."], "on_the_method": {"known_error": "On compounds with a large volume per atom in our tests, it missed measured formation enthalpies by 0.06 eV per atom and volumes by 1.7% on average. Its competing phases and elements may have used any of our builds. Put on one zero, their energies agreed within 0.13 meV per atom in nine of ten, but about one magnetic run in fifty ended in another state."}}, "run_times": {"relaxation_and_ground_state": ["The learned potential PET-MAD, first guess at the structure, which DFT may not use (12 atoms): 21 s on 4 vCPUs (Intel Xeon).", "r²SCAN+rVV10 single point, 26 runs: from 6 s (12 atoms, 32 k-points, spin-polarised) to 44 s (24 atoms, 72 k-points, spin-polarised) on 16 vCPUs, summing to 8.0 min.", "r²SCAN+rVV10 relaxation, 3 runs (12 atoms, spin-polarised): from 15 s (32 k-points, 2 steps) to 28 s (72 k-points, 5 steps) on 16 vCPUs (Intel Xeon), summing to 65 s.", "r²SCAN+rVV10 single point with band energies, 3 runs (24 atoms, spin-polarised): from 60 s (24 k-points, bands at 14 k-points) to 2.4 min (72 k-points, bands at 155 k-points) on 16 vCPUs (Intel Xeon), summing to 5.0 min.", "r²SCAN+rVV10+SOC single point with band energies, 2 runs (24 atoms, 24 k-points): 81 s (with a search for the band edges over many further k-points) and 89 s (bands at 14 k-points) on 16 vCPUs (Intel Xeon).", "Together these used 4.5 vCPU-hours."]}}